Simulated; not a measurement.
{"formula": "CsBiFeCl6", "space_group": "C2", "property": "band gap", "method": {"name": "HSE06, without phonons or spin–orbit coupling, but for the values that name the coupling", "program": "dft", "known_error": "In our tests on 44 magnetic insulators of 3d metals, HSE06 missed the measured gap, mostly an edge of absorption, by 0.7 eV on average, and was usually too wide."}, "notes": ["The least direct gap is taken within one spin.", "HSE06's band edges were sought on its k-mesh, at points where the ground state's bands lie at or near their edges, and where its own levels pointed to a narrower gap. So a place that symmetry doesn't fix is usually taken from those bands, and is only rough.", "Excitations within a partly filled d shell can absorb light far below this gap.", "That is with the moments along c, and is only an estimate, since a magnet's band edges may be other states in the two methods.", "Coordinates of k are in the reciprocal axes of the conventional cell.", "The remaining notes are on the crystal's structure and ground state.", "The crystal's structure is within 0.1 Å of space group P312.", "r²SCAN+U+rVV10 can choose the wrong magnetic order, or give one to a crystal that really has none.", "With a U, an order of the d orbitals can distort a crystal far more than it really does."], "caution": "The crystal's structure or ground state is in some doubt; see the notes after the results.", "structure": {"cell": {"a": 6.765, "b": 11.741, "c": 7.638, "beta": 90.23}, "sites": [["Cs", "2a", 0, 0, 0], ["Bi", "2b", 0, 0.3325, 0.5], ["Fe", "2b", 0, 0.6673, 0.5], ["Cl", "4c", 0.1296, 0.5136, 0.6931], ["Cl", "4c", 0.1648, 0.8101, 0.6919], ["Cl", "4c", 0.2017, 0.181, 0.6971]], "relaxed_in": "r²SCAN+U+rVV10 (U = 2.5 eV on Fe)", "starting_structure": "a calculated one from the Alexandria database"}, "values": {"band_gap_eV": 3.72, "gap_type": "indirect", "valence_top_at": "zone-boundary point k = (0, 0, 0.5)", "conduction_bottom_at": "zone-boundary point k = (0.5, 0.5, −0.5)", "least_direct_gap_eV": 3.81, "least_direct_gap_at": "near k = (0.14, 0.06, −0.39)", "band_gap_with_spin_orbit_eV": 3.1, "sizes_of_the_largest_moments_within_atomic_spheres_μB": {"Fe": 3.63}}, "ground_state": {"method": "r²SCAN+U+rVV10", "program": "dft", "energy_above_hull_meV_per_atom": 46, "band_gap_eV": 3.06, "band_gap_with_spin_orbit_eV": 2.44, "magnetic_order": "ferromagnetic", "kind_of_order_is_decided_in_this_method": false}, "notes_on_the_results": {"notes": ["Both edges belong to the minority spin.", "The gap with spin–orbit coupling is HSE06's, less the 0.62 eV that the coupling takes from the gap in r²SCAN+U+rVV10 on this structure.", "The remaining notes are on the crystal's structure and ground state.", "The crystal's relaxation began in space group P312 with 9 atoms in the primitive cell, and didn't keep that symmetry.", "The magnetic order is undecided, since the lowest states are too close to rank with confidence."]}, "run_times": {"this_property": ["HSE06 single point with band energies (9 atoms, 3×3×3 k-mesh, bands at 6 k-points, spin-polarised): 96 s on 16 vCPUs (Intel Xeon)."]}}